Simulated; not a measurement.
{"material": "amorphous Si₅₈H₄₂ at 1.776 g/cm³", "nominal_atomic_percent": {"H": 42.0, "Si": 58.0}, "how_its_cells_were_made": "Learned potentials (NEPs) cooled 6 melts of about 143 atoms (starting temperature 2100 to 2500 K) at 4.7 to 310 K/ps, at the stated density. Of several coolings of each, the amorphous one of lowest energy was annealed by the learned potential PET-MAD. The amorphous ones were 6 from NEP89. VASP, in r²SCAN+rVV10 without spin, then relaxed each glass's atoms at 0 K. Springs hindered gas molecules from forming while it was hot. The density is an input. So fast a quench leaves far more dangling bonds than a real film has, and the composition may really crystallise or unmix.", "cells": 6, "density": {"method": "It's an input.", "g_per_cm3": 1.78}, "pressure": {"method": "The static pressure at that density, in r²SCAN+rVV10 by our DFT code.", "known_error": "It was within 1.5 GPa of VASP's in 19 films. It depends on the quench, and isn't a prediction of a deposited film's stress.", "gpa": 1.1}, "thermal_conductivity": {"method": "Calculated by the harmonic theory of Allen and Feldman, in r²SCAN+rVV10 without spin, by our plane-wave PAW DFT code. That relaxed each cell's atoms again at its volume, to 0.003 eV/Å, and found its force constants by perturbation theory, at 500 eV and the k-point (¼, ¼, ¼). They were interpolated to 4×4×4 wavevectors, with the long-ranged forces of the Born charges. Those forces are left out in cells 2 and 5, where the filled and empty levels at that k-point, which may be a defect's, lie within 0.5 eV, and the levels there are smeared by 0.05 eV. A mode's diffusivity sums its couplings to the others by the heat flux, and we gave that sum's delta function a Gaussian's standard deviation of 1 to 1.1 meV, which is four spacings of the lower half of the modes. The modes have Bose–Einstein statistics, and the structure is frozen at every temperature. Anharmonicity, the long free paths of sound waves, any electrons' heat and a film's interfaces are left out.", "known_error": "It failed its check, and can read far too low. For 17 films of silicon nitride, silicon and carbon at room temperature, it gave a median 0.7 of the measured value, and 0.4 to 1.0 for eight in ten. It told them apart no better than one constant does. Hydrogenated silicon came out at a third of the measured value, and a bulk diamond-like carbon at under a tenth. Three carbon films read 0.8 to 1.5 at room temperature, and 0.4 to 0.9 at 100 K.", "numerical_tests": "In tests on ten networks' cells, more k-points moved the value at 300 K by 1% or less, and the Born charges' forces by up to 3%. Twice the atoms raised silicon's by 11%. VASP's force constants, with our own sum, agreed within about 1% in one cell.", "at_300_k_w_per_m_k": 0.435, "its_standard_error_over_the_cells": 0.008, "by_cell_at_300_k_w_per_m_k": {"1": 0.458, "2": 0.429, "3": 0.433, "4": 0.449, "5": 0.438, "6": 0.4}, "thermal_diffusivity_at_300_k_mm2_per_s": 0.266, "by_temperature_w_per_m_k": {"100 K": 0.271, "150 K": 0.34, "200 K": 0.384, "250 K": 0.414, "300 K": 0.435, "400 K": 0.459, "500 K": 0.473, "600 K": 0.481}}, "minimum_thermal_conductivity": {"method": "Cahill and Pohl's formula, for comparison, with the speeds of sound from Voigt's averages of VASP's r²SCAN+rVV10 elastic constants. For those a learned potential proposed how the ions follow a strain.", "known_error": "For 17 films, the value at 300 K was a median 0.75 of the measured one, and 0.55 to 1.5 for eight in ten. It told them apart no better than one constant does.", "longitudinal_and_transverse_speeds_km_per_s": [5.73, 3.25], "at_300_k_w_per_m_k": 0.96, "at_high_temperature_w_per_m_k": 1.1}, "thermodynamics": {"method": "Our harmonic sums over the same r²SCAN+rVV10 modes of our DFT code, at constant volume.", "known_error": "They weren't checked against measurements. They leave out anharmonicity, expansion, the glass transition and the configurational entropy.", "heat_capacity_j_per_g_k": {"100 K": 0.346, "150 K": 0.533, "200 K": 0.694, "250 K": 0.822, "300 K": 0.919, "400 K": 1.05, "500 K": 1.14, "600 K": 1.2}, "vibrational_entropy_at_300_k_j_per_k_and_mole_of_atoms": 15.2, "zero_point_energy_mev_per_atom": 121.0}, "vibrations": {"method": "Our sums over the same harmonic r²SCAN+rVV10 modes and Allen–Feldman diffusivities of our DFT code, with the cells pooled. A participation ratio is 1 where all atoms share a mode's energy equally.", "known_error": "They weren't checked against measurements. In four cells of various glasses, VASP's wavenumbers agreed within about 5 cm⁻¹ (root mean square). So small a cell describes the lowest band poorly, and overstates a localised mode's participation ratio.", "columns": ["per cent of the modes", "their mean diffusivity in mm²/s", "per cent of the conductivity at 300 K", "their mean participation ratio at Γ", "per cent of the infrared intensity at Γ, by the Born charges of cells 1, 3, 4 and 6"], "by_wavenumber_per_cm": {"0 to 200": [22.9, 0.501, 68.2, 0.33, 1.5], "200 to 400": [17.0, 0.204, 17.8, 0.26, 2.5], "400 to 600": [26.5, 0.094, 10.1, 0.21, 14.2], "600 to 800": [15.6, 0.087, 3.8, 0.09, 36.7], "800 to 1000": [3.8, 0.012, 0.1, 0.03, 7.4], "1000 to 1200": [0.1, 0.001, 0.0, 0.01, 0.3], "1200 to 1400": [0.1, 0.23, 0.0, 0.01, 10.2], "1600 to 1800": [0.1, 0.002, 0.0, 0.01, 1.3], "1800 to 2000": [0.1, 0.001, 0.0, 0.01, 0.7], "2000 to 2200": [10.2, 0.007, 0.0, 0.02, 21.1], "2200 to 2400": [3.5, 0.005, 0.0, 0.02, 4.0]}}, "dielectric_response": {"method": "Perturbation theory in r²SCAN+rVV10 by our DFT code, on a shifted 2×2×2 mesh, with the ions' part from the harmonic modes at Γ. One soft mode can dominate that part in a cell, so these are medians over cells 1, 3, 4 and 6.", "known_error": "These weren't checked against measurements, and defect levels in a quenched cell's gap can inflate them. In 16 cells the electronic constant was a median 7% above that of a method in VASP, and the static one 11%.", "electronic_dielectric_constant": 8.12, "static_dielectric_constant": 9.63, "mean_born_charges_e": {"H": -0.54, "Si": 0.39}}, "run_times": ["r²SCAN+rVV10 relaxation, perturbation theory with a field and Allen–Feldman sums in our DFT code, 4 runs (143 atoms): 1,979 to 2,296 s each on 16 vCPUs (AMD EPYC).", "r²SCAN+rVV10 relaxation, perturbation theory and Allen–Feldman sums in our DFT code, 2 runs (142 to 143 atoms): 2,085 to 2,098 s each on 16 vCPUs (AMD EPYC)."]}